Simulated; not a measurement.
{"formula": "NaSr2InI6", "space_group": "R3", "property": "orbital make-up of the electronic states", "method": {"name": "r²SCAN+rVV10, with Löwdin's projections of the states", "program": "our DFT code", "known_error": "In our tests on 61 crystals, our DFT code and VASP agreed within 0.05 eV on a centre and 1 point on a share nine times in ten, but another choice of orbitals often changes a share by 10 to 60% of itself, and typically moves a centre by 0.1 eV, or by 0.3 for an early metal's d and 0.7 for a metal's p."}, "notes": ["Our DFT code projects the states on free atoms' orbitals, made orthogonal by Löwdin's method, and our own script averages over energy, so counts and shares are approximate.", "A shell's centre is the mean energy of the middle 80% of its filled states, over all its element's atoms, and its marks are the means around their 10% and 90% points. Its count includes its share of the bonds, so a formally empty shell has one too.", "Energies are from the valence-band top, and states are counted down to −17 eV. A shell may have gaps between its marks, so its centre is a mean and needn't be a level. Weight in a distant band can pull a mark far out, and the centre too.", "The shares of the highest filled and the lowest empty state are means over any states that are degenerate with them. Those within 0.3 eV can differ, since a flatter band nearby can outweigh that state.", "The rest of the states lies in shells that aren't named, such as most elements' outer s, or in no orbital, as between the atoms. Most metals' empty p shells aren't projected on, so their neighbours' counts and shares take in part of that weight.", "The empty d shell of Sr is projected on for the shares, and not for the counts.", "The d shell of Sr is wide enough to take in part of the neighbours' states, so its weight in the filled states can be too high.", "These states are calculated without spin–orbit coupling, which would split I 5p and In 5p.", "The remaining notes are on the crystal's structure and ground state.", "The gap of a halide in r²SCAN+rVV10 is typically 25 to 35% too narrow, by our tests."], "values": {"filled_shells": {"In 5s": {"electrons_per_atom": 2.0, "centre_eV": -2.5, "lower_mark_eV": -4.2, "upper_mark_eV": 0.0}, "In 5p": {"electrons_per_atom": 1.0, "centre_eV": null, "lower_mark_eV": null, "upper_mark_eV": -1.6}, "I 5p": {"electrons_per_atom": 5.6, "centre_eV": -1.93, "lower_mark_eV": -2.9, "upper_mark_eV": -1.2}}, "shares_within_0.3_eV_of_the_valence_band_top_percent": {"I 5p": 55, "In 5s": 39, "Sr 4d": 3, "the rest": 2}, "shares_within_0.3_eV_of_the_conduction_band_bottom_percent": {"In 5p": 55, "Sr 4d": 18, "I 5p": 9, "the rest": 18}, "shares_of_the_highest_filled_state_percent": {"I 5p": 56, "In 5s": 40, "Sr 4d": 2, "the rest": 2}, "shares_of_the_lowest_empty_state_percent": {"In 5p": 55, "Sr 4d": 11, "I 5p": 7, "the rest": 27}}, "structure": {"cell": {"a": 8.264, "c": 22.234}, "sites": [["Na", "3a", 0, 0, 0], ["Sr", "3a", 0, 0, 0.1915], ["Sr", "3a", 0, 0, 0.6845], ["In", "3a", 0, 0, 0.4928], ["I", "9b", 0.0088, 0.3473, 0.2635], ["I", "9b", 0.0442, 0.6899, 0.7611]], "relaxed_in": "r²SCAN+rVV10", "starting_structure": "a calculated one from the Alexandria database"}, "ground_state": {"method": "r²SCAN+rVV10", "program": "our DFT code", "energy_above_hull_meV_per_atom": 49, "magnetic_order": "none"}, "notes_on_the_results": {"notes": ["Part of In 5p lies far down, among the s bands, which pull its lower mark down to −12.0 eV, and can pull its centre too, which comes out at −3.61 eV, so neither is given as a value."]}, "run_times": {"this_property": ["Our DFT code, r²SCAN+rVV10 single point with density of states, 2 runs (10 atoms, 4×4×4 k-mesh, 8×8×8 k-mesh for the density of states): 74 to 81 s each on 16 vCPUs (Intel Xeon).", "Of these, the runs added for the analysis of the shells (methods run: r²SCAN+rVV10) used 20 vCPU-minutes.", "Of these, the runs added for the analysis of the band edges (methods run: r²SCAN+rVV10) used 22 vCPU-minutes.", "A calculation may also rest on runs that weren't added for it."]}}